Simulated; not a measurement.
{"formula": "CoRh5Zn4", "space_group": "P4/mmm", "property": "magnetic moments under pressure", "method": {"name": "r²SCAN, from cells of slightly less and more volume with the shape and atoms relaxed, at 0 K", "program": "dft", "known_error": "In our tests of r²SCAN on three strongly magnetic metals, the net moment's fall with pressure was within 12% of the measured one in two of them, but three times too small in YFe₂, and in 29 crystals whose d ln m/d ln V was 1 or more, another meta-GGA found no magnetic order in half, and typically differed by a factor of two in the rest."}, "notes": ["The remaining notes are on the crystal's structure and ground state.", "r²SCAN puts the magnetic metals Cr, Fe and Co too low in energy beside many of their compounds, so one that has been made can seem unstable, most of all where that element is among its competing phases.", "r²SCAN can give a metal moments that are too large, or that the real one lacks, and can choose the wrong order."], "caution": "The crystal's structure or ground state is in some doubt; see the notes after the results.", "values": {"log_moment_slope_with_log_volume": 0.46, "hydrostatic_bulk_modulus_GPa": 199}, "structure": {"cell": {"a": 2.985, "c": 14.882}, "sites": [["Co", "1a", 0, 0, 0], ["Rh", "1d", 0.5, 0.5, 0.5], ["Rh", "2h", 0.5, 0.5, 0.0967], ["Rh", "2h", 0.5, 0.5, 0.2993], ["Zn", "2g", 0, 0, 0.2006], ["Zn", "2g", 0, 0, 0.4001]], "relaxed_in": "r²SCAN", "starting_structure": "a calculated one from the Alexandria database"}, "ground_state": {"method": "r²SCAN", "program": "dft", "energy_above_hull_meV_per_atom": 4, "magnetic_order": "antiferromagnetic"}, "notes_on_the_results": {"notes": ["With 2% less and more volume (steps of 0.02 in ln V), and the shape and atoms relaxed, in the same magnetic order, the pressure changes by +4.18 and −3.78 GPa, which is a bulk modulus of 199 GPa. Each 1% of volume changes a by 0.32% and c by 0.35%.", "The integral of the spin density's size, which is 0.46 μB per atom, changes by −0.92% when squeezed and by +0.93% when stretched, so d ln m/d ln V is 0.46.", "The remaining notes are on the crystal's structure and ground state.", "The ground state leaves out spin–orbit coupling, which is strong on Rh, and can change or remove the moments, and with them the order and any gap."]}, "run_times": {"this_property": ["r²SCAN relaxation in a fixed cell, 5 runs (20 atoms, 324 k-points, spin-polarised): from 38 s to 92 s (both of those: 3 steps) on 16 vCPUs, summing to 4.7 min."]}}